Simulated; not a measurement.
{"formula": "Tl3Bi2Cl9", "space_group": "P321", "property": "Bader charges", "method": {"name": "r²SCAN+rVV10, with Bader's analysis of the density", "program": "our DFT code", "known_error": "In our tests on over 100 crystals, our DFT code's and VASP's mean charges of an element differed by 0.01 e in the median, and by about 0.3 e at most, in perchlorates, where our DFT code's match a calculation with all the electrons."}, "notes": ["Sites are numbered by element in the order of the structure's list, and are given only where an element's atoms differ by 0.05 e or more.", "A Bader charge is not an oxidation state: in a salt it's usually smaller, and in an alloy it also counts how the atoms share the space.", "Our own script averages the atoms' charges, and gives any maximum of the density on a bond between two like atoms of a non-metal or metalloid to those atoms.", "The values leave out spin–orbit coupling.", "The remaining notes are on the crystal's structure and ground state.", "Without spin–orbit coupling, the gap in r²SCAN+rVV10 of a compound of Pb, Bi or Po can be far wider than the real one, as it is in PbTe and Bi₂Te₃.", "With spin–orbit coupling a gap in r²SCAN+rVV10 is usually too narrow, so it needn't be nearer the real one than the gap without."], "caution": "The crystal's structure or ground state is in some doubt; see the notes after the results.", "values": {"mean_charges_e": {"Tl": 0.8, "Bi": 1.73, "Cl": -0.65}, "charges_of_unlike_sites_e": {"Cl1": -0.69, "Cl2": -0.63}, "mean_basin_volumes_Å3": {"Tl": 35.0, "Bi": 19.7, "Cl": 32.6}}, "structure": {"cell": {"a": 7.349, "c": 9.365}, "sites": [["Tl", "1a", 0, 0, 0], ["Tl", "2d", "1/3", "2/3", 0.3816], ["Bi", "2d", "1/3", "2/3", 0.8136], ["Cl", "3e", 0.426, 0, 0], ["Cl", "6g", 0.1278, 0.7956, 0.6589]], "relaxed_in": "r²SCAN+rVV10", "starting_structure": "a calculated one, made by putting other elements into a structure from the Materials Project or the Crystallography Open Database and relaxing it with the learned potential PET-OMat"}, "ground_state": {"method": "r²SCAN+rVV10", "program": "our DFT code", "energy_above_hull_meV_per_atom": 57, "magnetic_order": "none"}, "notes_on_the_results": {"notes": ["The remaining notes are on the crystal's structure and ground state.", "The crystal's relaxation moved far from the starting structure."]}, "run_times": {"this_property": ["Our DFT code, r²SCAN+rVV10 single point with Bader charges (14 atoms, 100 k-points): 64 s on 4 vCPUs (Intel Xeon)."]}}